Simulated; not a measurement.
{"formula": "Zr3GeO8", "space_group": "I-42m", "property": "point defect", "of": {"defect": "Nb on Zr's site", "site": ["Zr", "2a", 0, 0, 0]}, "method": {"name": "HSE06 supercell at one k-point, with the atoms relaxed from where r²SCAN left them after a search in PBEsol, and corrected for its size, with r²SCAN's changes of energy in a larger supercell of 144 atoms", "program": "VASP 6.6.1, with our DFT code for the band gap and the permittivities, and pydefect 0.10.1 for the correction", "known_error": "Twenty donors' levels were 0.13 eV from measured ones on average, but the eight deeper than 0.1 eV were 0.3 off and the worst 1.2; those tests had no larger supercell and no relaxation in the hybrid."}, "notes": ["Where Nb has a partly filled d or f shell, its levels are less sure, since its starting structures and spins are r²SCAN's, and a hybrid too can misplace such a shell.", "Each charge's spin was chosen in PBEsol, at a k-point that splits degenerate levels, so a higher one may be the true one. Only the nearest neighbours are listed, so longer bonds may be left out. An element's sites are numbered in the order in which the structure lists them.", "The remaining notes are on the crystal's structure and ground state.", "The gap in r²SCAN is typically 20 to 30% too narrow, by our tests."], "caution": "Some of these results are doubtful; see the notes after them.", "structure": {"cell": {"a": 5.015, "c": 10.493}, "sites": [["Zr", "2a", 0, 0, 0], ["Zr", "4d", 0, 0.5, 0.25], ["Ge", "2b", 0, 0, 0.5], ["O", "8i", 0.1961, 0.1961, 0.1598], ["O", "8i", 0.2132, 0.2132, 0.4113]], "relaxed_in": "r²SCAN", "starting_structure": "a measured one from the Crystallography Open Database"}, "values": {"host_band_gap_eV": 5.72, "stable_charges": [1, 0, -1], "transition_levels": [{"charges": "+1/0", "above_valence_band_eV": 3.17, "below_conduction_band_eV": 2.55}, {"charges": "0/-1", "above_valence_band_eV": 4.8, "below_conduction_band_eV": 0.92}], "capture_of_a_carrier": {"charge_before": 0, "captures": "hole", "zero_phonon_line_eV": 3.17, "relaxation_energy_eV": 0.85, "mean_phonon_energy_meV": 75, "huang_rhys_factor": 11.4, "classical_barrier_to_nonradiative_capture_eV": 1.58, "emission_peak_if_radiative_eV": 2.32, "emission_width_at_300_K_eV": 0.63}}, "ground_state": {"method": "r²SCAN", "program": "our DFT code", "energy_above_hull_meV_per_atom": 2, "magnetic_order": "none"}, "notes_on_the_results": {"notes": ["Charges from +1 to −1 were calculated, in a supercell of 60 atoms whose images lie 9.5 Å apart. There, at one mean-value k-point, away from Γ, VASP relaxed 19 defect structures with PBEsol, and then, with r²SCAN, the best at each charge that the defect held. A relaxation stops, often at its first step in the second functional, once it is predicted to gain under 4 meV more in the first or 8 meV in the second, and that gain is counted. One that runs out of steps may have up to 50 meV left. The size correction (after Kumagai and Oba) uses a static permittivity of 16 to 27 by axis. Each of two sites of Zr had its own search through the charges. The numbers here are for the site Zr1, on which the defect costs least in r²SCAN, to within 0.05 eV, at a charge of 0.", "VASP then relaxed the perfect cell and three of the defect's structures in HSE06, on the same lattice. The perfect cell's atoms hardly moved. The valence-band top is the perfect cell's highest level, moved by r²SCAN's step from its k-point to the true top, and the gap of 5.7 eV is HSE06's by our DFT code.", "With r²SCAN, VASP also relaxed the states that are stable or nearly so in a larger supercell, of 144 atoms whose images lie 11.9 Å apart, and corrected them likewise. That changed their energies by 0.00 eV at +1, 0.00 eV at 0 and +0.02 eV at −1. HSE06 wasn't run in that cell, and its energies at those charges are given the same changes.", "As the Fermi level rises through the gap, the defect's charge goes from +1 to 0, then −1. (+1/0) lies 3.17 eV above the valence-band top and 2.55 eV below the conduction-band bottom. (0/−1) lies 4.80 eV above the valence-band top and 0.92 eV below the conduction-band bottom.", "Counting from the valence-band top, the study from r²SCAN's energies, in the same gap, has (+1/0) at 3.39 eV; (0/−1) at 4.81 eV.", "At a charge of +1, it has 8 O at 2.11 to 2.15 Å, where Zr had 8 O at 2.18 to 2.24 Å. At a charge of 0, with one unpaired electron and 94% of the atoms' spin on one Nb, it has 8 O at 2.13 to 2.26 Å, where Zr had 8 O at 2.18 to 2.24 Å. At a charge of −1, with two unpaired electrons and 93% of the atoms' spin on one Nb, it has 8 O at 2.21 to 2.31 Å, where Zr had 8 O at 2.18 to 2.24 Å.", "The defect's own relaxation in HSE06 gained 0.01 eV at +1, 0.00 eV at 0 and 0.01 eV at −1.", "At a charge of 0 the defect can capture a hole from the valence-band top, which frees 3.17 eV. The atoms then move, by 1.5 amu^½ Å in mass-weighted distance, and give 0.85 eV to phonons, so the emission peaks at 2.32 eV. Of that relaxation, 0.38 eV is the correction for the cell's size, mostly for the ions' polarisation beyond it. The motion and its forces are only those within the cell. By the forces that set off that motion, the phonons' mean energy is 75 meV, and so the Huang–Rhys factor is 11. That makes the band 0.59 eV wide at half its height in the cold, and 0.63 eV at 300 K. The two states' parabolas cross 1.6 eV up, which is the classical barrier to capture without light. Any error in HSE06's gap passes into these energies. Stiff modes rule the phonons' mean energy, so the Huang–Rhys factor is a lower bound. In our one test, HSE06 put the emission of C in GaN 0.6 eV too low.", "The levels on the other site are only for information, and are from r²SCAN's energies in the first supercell, counted from HSE06's valence-band top. On Zr2 it costs 0.54 eV less in mid-gap, and has (+1/0) at 3.98 eV; (0/−1) at 4.46 eV.", "HSE06 often makes so wide a gap too narrow, by a few tenths of an eV or, in the widest, by over 2 eV, so levels may lie further from one edge or both than is given, and one just inside the true gap may be missed."]}, "run_times": {"this_property": ["Our DFT code, r²SCAN single point (12 atoms, 75 k-points): 4 s on 4 vCPUs (AMD EPYC 9R45).", "Our DFT code, HSE06 single point with band energies (12 atoms, 75 k-points, bands at 6 k-points): 53 s on 16 vCPUs (AMD EPYC).", "Our DFT code, r²SCAN single point with band energies (12 atoms, 147 k-points, bands at 4 k-points): 10 s on 4 vCPUs (Intel Xeon 6975P-C).", "Our DFT code, r²SCAN DFPT Γ-point phonons, permittivity and Born charges with their ground state (12 atoms, 75 k-points, 75-point k-mesh for the density and further k-points of its own for the field's response): 77 s on 4 vCPUs (Intel Xeon Platinum 8488C).", "pydefect, finite-size charge corrections, 25 runs: 2 to 3 s each on 4 vCPUs, summing to 51 s.", "Its runs, timed or not, include those on the perfect crystal, and the semilocal search for the defect's structures."]}}